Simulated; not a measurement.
{"formula": "SmMg2H7", "space_group": "P4_12_12", "property": "surface energy and band edges", "of": {"face": "(0 0 1)", "termination": "H, with half a plane of H at 0.50 Å, Mg at 0.72 Å and SmH3 at 1.65 Å beneath it as cut"}, "method": {"name": "r²SCAN on a slab, with HSE06 for the band edges that are marked so", "program": "our DFT code", "known_error": "In our tests on ten faces, ionisation energies were on average 0.4 eV off in HSE06 and 0.8 in r²SCAN, and up to 1.1 and 1.7 too low (MgO), and seven faces' affinities 0.3 and 0.4 eV off on average, and up to 0.9 and 1.2; the surface energy is untested."}, "notes": ["The band edges are the crystal's own, and leave out the face's states in the gap.", "The cut isn't flat, but goes round some atoms.", "The cut breaks 15.6 Mg–H (1.95 to 2.00 Å) and 15.6 Sm–H (2.39 to 2.49 Å) bonds per nm², for the two new faces together.", "The band edges leave out the 4f levels of Sm, which may really lie in the gap and set the ionisation energy or the affinity.", "The slab is bare and stoichiometric. A learned potential (PET-OMat) chose its cut and starting positions, from which r²SCAN relaxed it, with its middle held. A reconstruction may have been missed.", "The remaining notes are on the crystal's structure and ground state.", "Sm is calculated as trivalent, with its 4f electrons held in the core, so their moment and levels are left out. Its PAW file is pslibrary's, regenerated with an added f projector that was set by agreement with VASP.", "Sm's empty 4f level may really lie below the conduction band, and narrow the gap.", "The gap in r²SCAN is usually too narrow, unless a real 4f level lies inside it."], "structure": {"cell": {"a": 6.198, "c": 9.351}, "sites": [["Sm", "4a", 0.2275, 0.2275, 0], ["Mg", "8b", 0.0302, 0.738, 0.9006], ["H", "4a", 0.7462, 0.7462, 0], ["H", "8b", 0.0261, 0.9615, 0.3777], ["H", "8b", 0.065, 0.4233, 0.824], ["H", "8b", 0.1586, 0.6909, 0.5041]], "relaxed_in": "r²SCAN", "starting_structure": "a calculated one from the Materials Project", "slab": {"atoms": 120, "thickness_A": 28.1, "surface_cell": {"a": 6.2, "b": 6.2, "gamma": 90.0}}}, "values": {"surface_energy_J_per_m2": 0.66, "ionisation_energy_eV": 6.04, "electron_affinity_eV": 3.2, "ionisation_energy_hse06_eV": 6.33, "electron_affinity_hse06_eV": 3.07, "gap_at_face_eV": 2.55, "filled_surface_states_above_valence_top_eV": 0.16, "empty_surface_states_below_conduction_bottom_eV": 0.13, "tensile_surface_stress_averaged_over_directions_N_per_m": 0.6, "outer_atoms_move_out_from_slab_middle_A": {"H": -0.15}}, "ground_state": {"method": "r²SCAN", "program": "our DFT code", "energy_above_hull_meV_per_atom": 33, "magnetic_order_without_4f_moments": "none"}, "notes_on_the_results": {"notes": ["Another cut of this face gives 0.59 J/m²."]}, "run_times": {"this_property": ["The learned potential PET-OMat, first guess at the structure, which DFT may not use (40 atoms): 11 s on 4 vCPUs (AMD EPYC).", "The learned potential PET-OMat, screening and relaxations of candidate slabs, 4 runs: from 2.7 min (at most 128 atoms, 1 face) to 12 min (at most 200 atoms, 6 faces) on 16 vCPUs (AMD EPYC), summing to 28 min.", "Our DFT code, r²SCAN relaxation in a fixed cell, 10 runs (cell with vacuum): from 24 s (120 atoms, 6 k-points, 5 steps) to 87 s (80 atoms, 6 k-points, 7 steps) on 16 vCPUs, summing to 11 min.", "Our DFT code, r²SCAN single point, 17 runs (cell with vacuum): from 6 s (80 atoms, 4 k-points) to 81 s (120 atoms, 8 k-points) on 16 vCPUs, summing to 11 min.", "Our DFT code, r²SCAN single point, 3 runs (40 atoms): from 29 s (48 k-points) to 39 s (40 k-points) on 4 vCPUs (Intel Xeon), summing to 97 s.", "Our DFT code, r²SCAN single point with band energies, 5 runs (120 atoms, cell with vacuum): from 35 s (16 k-points, bands at 16 k-points) to 2.0 min (12 k-points, bands at 14 k-points) on 16 vCPUs, summing to 6.4 min.", "Our DFT code, r²SCAN single point with band energies (40 atoms, 32 k-points, bands at 1 k-point): 21 s on 4 vCPUs (Intel Xeon).", "Our DFT code, HSE06 single point with band energies (40 atoms, 32 k-points, bands at 2 k-points): 2.0 min on 16 vCPUs (AMD EPYC).", "Our DFT code, HSE06 single point, 5 runs (80 atoms, 4 k-points, cell with vacuum): 3.1 to 22 min each on 16 vCPUs, summing to 47 min.", "Together these used 28 vCPU-hours.", "These runs were for 5 cuts of its faces together."]}}